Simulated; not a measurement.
{"formula": "Ca4Ti4O11", "space_group": "Pm", "property": "Bader charges", "method": {"name": "r²SCAN+U (U = 1.4 eV on Ti), with Bader's analysis of the density", "program": "our DFT code", "known_error": "In our tests on over 100 crystals, our DFT code's and VASP's mean charges of an element differed by 0.01 e in the median, and by about 0.3 e at most, in perchlorates, where our DFT code's match a calculation with all the electrons."}, "notes": ["Sites are numbered by element in the order of the structure's list, and are given only where an element's atoms differ by 0.05 e or more.", "A Bader charge is not an oxidation state: in a salt it's usually smaller, and in an alloy it also counts how the atoms share the space.", "Our own script averages the atoms' charges, and gives any maximum of the density on a bond between two like atoms of a non-metal or metalloid to those atoms.", "The remaining notes are on the crystal's structure and ground state.", "r²SCAN+U can choose the wrong magnetic order, or give one to a crystal that really has none."], "caution": "The crystal's structure or ground state is in some doubt; see the notes after the results.", "values": {"mean_charges_e": {"Ca": 1.58, "Ti": 2.13, "O": -1.35}, "charges_of_unlike_sites_e": {"Ca1": 1.6, "Ca2": 1.6, "Ca3": 1.56, "Ca4": 1.55, "Ti1": 1.91, "Ti2": 2.36, "O1": -1.32, "O2": -1.35, "O3": -1.33, "O4": -1.35, "O5": -1.37, "O6": -1.35, "O7": -1.35}, "mean_basin_volumes_Å3": {"Ca": 11.7, "Ti": 8.8, "O": 13.1}}, "structure": {"cell": {"a": 5.385, "b": 7.642, "c": 5.487, "beta": 89.99}, "sites": [["Ca", "1a", 0, 0, 0], ["Ca", "1a", 0.4689, 0, 0.5007], ["Ca", "1b", 0.4921, 0.5, 0.4305], ["Ca", "1b", 0.9818, 0.5, 0.9171], ["Ti", "2c", 0.4949, 0.2442, 0.9673], ["Ti", "2c", 0.9814, 0.2514, 0.4686], ["O", "1a", 0.566, 0, 0.9176], ["O", "1a", 0.9024, 0, 0.4242], ["O", "1b", 0.0658, 0.5, 0.48], ["O", "2c", 0.1887, 0.2098, 0.7407], ["O", "2c", 0.2721, 0.2178, 0.2378], ["O", "2c", 0.6953, 0.2949, 0.6672], ["O", "2c", 0.7653, 0.3033, 0.1663]], "relaxed_in": "r²SCAN+U (U = 1.4 eV on Ti)", "starting_structure": "a calculated one from the Open Quantum Materials Database"}, "ground_state": {"method": "r²SCAN+U", "program": "our DFT code", "energy_above_hull_meV_per_atom": 76, "magnetic_order": "antiferromagnetic"}, "notes_on_the_results": {"notes": ["The remaining notes are on the crystal's structure and ground state.", "Against the structure on which the magnetic orders were first compared, the lowest one's relaxation shifts atoms by up to 0.05 Å.", "Where a spin is spread over several atoms, as here, the gap in r²SCAN+U was mostly from a tenth to nearly all of HSE06's in our tests."]}, "run_times": {"this_property": ["Our DFT code, r²SCAN+U single point with Bader charges (38 atoms, 200 k-points, spin-polarised): 5.2 min on 16 vCPUs (AMD EPYC)."]}}